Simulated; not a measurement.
{"formula": "Sr3Fe3SbSi2O14", "space_group": "P321", "property": "Raman spectrum", "method": {"name": "harmonic modes at Γ, from force constants by displacements in r²SCAN+U, and Born charges and Raman tensors by perturbation theory in PBEsol, with Placzek's formula for a powder's areas at 532 nm and 300 K, off resonance", "program": "The DFT code, with our own scripts for the modes, their symmetries and their areas", "known_error": "In our tests on 11 magnets with a gap, ten of them with a U, half of 62 measured Raman lines were met within 1.2%, and nine in ten within 3.8%."}, "notes": ["Strongest means of largest area. Widths aren't calculated, and a narrow line may stand taller.", "At third order the DFT code takes a magnet only in a GGA without a U, whose gap is usually far too narrow, and the response may then be several times too large. So the lines' areas, the permittivity and any longitudinal frequency are unsettled, and nothing that rests on them counts as a value.", "Only a few kinds of bond are examined in naming a mode's motion, so it may also stretch others.", "The magnetic order has less symmetry than the atoms, and the modes are averaged over its domains, so any splitting that it causes is left out.", "Scattering by magnons is left out.", "The values leave out spin–orbit coupling.", "The remaining notes are on the crystal's structure and ground state.", "In our tests on oxides, the gap in r²SCAN with a U missed measured ones by 0.5 eV on average, and was about as often too wide as too narrow.", "r²SCAN+U can choose the wrong magnetic order, or give one to a crystal that really has none."], "caution": "Some of these results are doubtful; see the notes after them.", "structure": {"cell": {"a": 8.329, "c": 5.166}, "sites": [["Sr", "3e", 0.4324, 0, 0], ["Fe", "3f", 0.7515, 0, 0.5], ["Sb", "1a", 0, 0, 0], ["Si", "2d", "1/3", "2/3", 0.4628], ["O", "2d", "1/3", "2/3", 0.7726], ["O", "6g", 0.0888, 0.2201, 0.7731], ["O", "6g", 0.168, 0.6932, 0.3315]], "relaxed_in": "r²SCAN+U (U = 2.5 eV on Fe)", "starting_structure": "a calculated one from the Materials Cloud three-dimensional crystals database, as copied in the data set Massive Atomic Diversity"}, "values": {"lines_allowed_by_symmetry": 32, "strongest_line_cm-1": null, "strongest_line_percent_of_area": null, "strongest_line_efficiency_1e-9_per_cm_per_sr": null, "total_efficiency_1e-9_per_cm_per_sr": null, "lines": [{"frequency_cm-1": 79, "symmetry": "E", "area_percent_of_strongest": null, "kinetic_energy_and_motion": "Sr 37%, O 36%, Fe 23%"}, {"frequency_cm-1": 100, "symmetry": "E", "area_percent_of_strongest": null, "kinetic_energy_and_motion": "Sr 48%, Fe 20%, O 19%"}, {"frequency_cm-1": 111, "symmetry": "E", "area_percent_of_strongest": null, "kinetic_energy_and_motion": "Sr 63%, O 21%"}, {"frequency_cm-1": 123, "symmetry": "A1", "area_percent_of_strongest": null, "kinetic_energy_and_motion": "Sr 83%"}, {"frequency_cm-1": 135, "symmetry": "E", "area_percent_of_strongest": null, "kinetic_energy_and_motion": "O 31%, Sr 26%, Fe 20%"}, {"frequency_cm-1": 144, "symmetry": "E", "area_percent_of_strongest": null, "kinetic_energy_and_motion": "Sr 50%, O 32%"}, {"frequency_cm-1": 183, "symmetry": "E", "area_percent_of_strongest": null, "kinetic_energy_and_motion": "O 69%"}, {"frequency_cm-1": 186, "symmetry": "A1", "area_percent_of_strongest": null, "kinetic_energy_and_motion": "O 73%, Si 21%; shifts SiO₄ groups"}, {"frequency_cm-1": 188, "symmetry": "E", "area_percent_of_strongest": null, "kinetic_energy_and_motion": "O 54%, Sr 27%"}, {"frequency_cm-1": 195, "symmetry": "A1", "area_percent_of_strongest": null, "kinetic_energy_and_motion": "O 52%, Fe 39%"}, {"frequency_cm-1": 224, "symmetry": "A1", "area_percent_of_strongest": null, "kinetic_energy_and_motion": "O 86%"}, {"frequency_cm-1": 237, "symmetry": "E", "area_percent_of_strongest": null, "kinetic_energy_and_motion": "Fe 58%, O 40%"}, {"frequency_cm-1": 258, "symmetry": "E", "area_percent_of_strongest": null, "kinetic_energy_and_motion": "O 58%, Fe 38%"}, {"frequency_cm-1": 285, "symmetry": "E", "area_percent_of_strongest": null, "kinetic_energy_and_motion": "O 82%"}, {"frequency_cm-1": 304, "symmetry": "E", "area_percent_of_strongest": null, "kinetic_energy_and_motion": "O 74%"}, {"frequency_cm-1": 323, "symmetry": "E", "area_percent_of_strongest": null, "kinetic_energy_and_motion": "O 79%"}, {"frequency_cm-1": 335, "symmetry": "A1", "area_percent_of_strongest": null, "kinetic_energy_and_motion": "O 53%, Fe 42%"}, {"frequency_cm-1": 429, "symmetry": "E", "area_percent_of_strongest": null, "kinetic_energy_and_motion": "O 84%; bends SiO₄ groups"}, {"frequency_cm-1": 437, "symmetry": "E", "area_percent_of_strongest": null, "kinetic_energy_and_motion": "O 92%; bends SiO₄ groups"}, {"frequency_cm-1": 480, "symmetry": "E", "area_percent_of_strongest": null, "kinetic_energy_and_motion": "O 94%"}, {"frequency_cm-1": 519, "symmetry": "E", "area_percent_of_strongest": null, "kinetic_energy_and_motion": "O 73%"}, {"frequency_cm-1": 538, "symmetry": "E", "area_percent_of_strongest": null, "kinetic_energy_and_motion": "O 58%, Si 29%; bends SiO₄ groups"}, {"frequency_cm-1": 539, "symmetry": "A1", "area_percent_of_strongest": null, "kinetic_energy_and_motion": "O 98%"}, {"frequency_cm-1": 580, "symmetry": "E", "area_percent_of_strongest": null, "kinetic_energy_and_motion": "O 73%"}, {"frequency_cm-1": 591, "symmetry": "A1", "area_percent_of_strongest": null, "kinetic_energy_and_motion": "O 79%, Si 17%; bends SiO₄ groups"}, {"frequency_cm-1": 628, "symmetry": "E", "area_percent_of_strongest": null, "kinetic_energy_and_motion": "O 85%; stretches Fe–O"}, {"frequency_cm-1": 691, "symmetry": "E", "area_percent_of_strongest": null, "kinetic_energy_and_motion": "O 91%; stretches Fe–O"}, {"frequency_cm-1": 740, "symmetry": "A1", "area_percent_of_strongest": null, "kinetic_energy_and_motion": "O 97%; stretches Sb–O and Fe–O"}, {"frequency_cm-1": 852, "symmetry": "E", "area_percent_of_strongest": null, "kinetic_energy_and_motion": "O 63%, Si 37%; stretches Si–O antisymmetrically"}, {"frequency_cm-1": 883, "symmetry": "A1", "area_percent_of_strongest": null, "kinetic_energy_and_motion": "O 98%; stretches Si–O symmetrically"}, {"frequency_cm-1": 910, "symmetry": "E", "area_percent_of_strongest": null, "kinetic_energy_and_motion": "O 66%, Si 34%; stretches Si–O antisymmetrically"}, {"frequency_cm-1": 987, "symmetry": "A1", "area_percent_of_strongest": null, "kinetic_energy_and_motion": "O 57%, Si 43%; stretches Si–O antisymmetrically"}], "optical_modes_by_where_symmetry_allows_them": {"Raman": "10A1", "infrared": "12A2", "Raman and infrared": "22E"}, "mean_electronic_permittivity_in_PBEsol": null}, "ground_state": {"method": "r²SCAN+U", "program": "dft", "energy_above_hull_meV_per_atom": 0, "magnetic_order": "ferrimagnetic", "kind_of_order_is_decided_in_this_method": false}, "notes_on_the_results": {"notes": ["By the unsettled areas, the line of largest area, at 539 cm⁻¹ and of symmetry A1, has an efficiency of 156 × 10⁻⁹ per cm and steradian, and 11% of the area of all the transverse lines. Together, they have 1355 × 10⁻⁹ per cm and steradian.", "The line at 591 cm⁻¹ is 89% as strong as the strongest, so a small error could make them change places.", "In the vibration at 539 cm⁻¹, with the largest move of an atom taken as 0.1 Å, the first-order changes of length include −0.02 to +0.05 Å for Fe–O (1.87 to 1.90 Å long, and changing most at 1.87), +0.05 Å for Sb–O (1.98 Å long) and −0.10 to +0.01 Å for Sr–O (2.52 to 2.95 Å long, and changing most at 2.52).", "For the three strongest lines by the unsettled areas, the sites with at least 15% of the kinetic energy are: O2 (96%) in the A1 line at 539 cm⁻¹; O3 (61%) and Si (17%) in the A1 line at 591 cm⁻¹; O2 (90%) in the E line at 691 cm⁻¹. An element's sites are numbered in the structure's order.", "With a least direct gap of only 1.33 eV in PBEsol, the Raman strengths are rough, and in our test a gap of 1.2 eV gave ZnO the wrong strongest line. They grow fast as a gap narrows, so any error in the gap shows in them, and a laser of 2.33 eV that is near the real gap, or above it, gives other strengths, by resonance.", "Polar modes are given at their transverse frequencies, with only the Raman area that is scattered within about 15 cm⁻¹ of those. Their longitudinal and oblique waves scatter at other frequencies, up to 1004 cm⁻¹, and are left out of the lines, the total and the shares.", "A separate calculation of its harmonic spectrum, by frozen waves, found no imaginary mode at its own wavevectors.", "The remaining notes are on the crystal's structure and ground state.", "The magnetic order is undecided, since most of the net moment is that of Fe spins, alone or in chains or layers, on which the other spins' couplings largely cancel, and no order was obtained that differs only in that these alternate.", "A non-collinear magnetic order, of which none was calculated, is likely to be lower."]}, "run_times": {"this_property": ["r²SCAN+U finite-difference Γ-point phonons with their ground state (23 atoms, 36 k-points, spin-polarised): 24 min on 16 vCPUs (AMD EPYC).", "PBEsol single point, 2 runs (23 atoms, 36 k-points, spin-polarised): 25 to 32 s each on 4 vCPUs (AMD EPYC).", "PBEsol single point (23 atoms, 175 k-points, spin-polarised): 31 s on 16 vCPUs (AMD EPYC).", "PBEsol DFPT Raman tensors and χ⁽²⁾ with their ground state (23 atoms, 45 k-points, 96-point k-mesh for the field's response in a reduced basis, spin-polarised): 50 min on 16 vCPUs (AMD EPYC).", "PBEsol DFPT permittivity and Born charges with their ground state (23 atoms, 36 k-points, further k-points of its own for the field's response, spin-polarised): 52 s on 16 vCPUs (AMD EPYC).", "PBEsol single point with band energies, 3 runs (23 atoms, 175 k-points, spin-polarised): from 40 s (bands at 43 k-points) to 67 s (bands at 103 k-points) on 16 vCPUs (AMD EPYC), summing to 2.6 min.", "Together these used 21 vCPU-hours."]}}